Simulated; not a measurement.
{"formula": "Rb2BiCo3F12", "space_group": "C2/m", "property": "a calculation that gave no result", "of": {"calculation": "magnetocrystalline anisotropy", "settings": {"functional": "r2SCAN", "self-consistent": false}}, "method": {"name": "magnetocrystalline anisotropy, for the crystal as relaxed in r²SCAN+U (U = 2.3 eV on Co)", "program": "dft"}, "notes": ["The remaining notes are on the crystal's structure and ground state.", "In our tests on five chlorides and bromides, the gap in r²SCAN with a U was up to 1.5 eV too narrow. We have tested no fluoride, whose gap may be several eV too narrow.", "r²SCAN+U can choose the wrong magnetic order, or give one to a crystal that really has none.", "With a U, an order of the d orbitals can distort a crystal far more than it really does."], "caution": "The crystal's structure or ground state is in some doubt; see the notes after the results.", "structure": {"cell": {"a": 12.751, "b": 7.448, "c": 7.241, "beta": 123.83}, "sites": [["Rb", "4i", 0.3848, 0, 0.6012], ["Bi", "2a", 0, 0, 0], ["Co", "2c", 0, 0, 0.5], ["Co", "4e", 0.25, 0.25, 0], ["F", "4i", 0.1098, 0, 0.3909], ["F", "4i", 0.3062, 0, 0.1075], ["F", "8j", 0.0899, 0.1856, 0.707], ["F", "8j", 0.1393, 0.2328, 0.1227]], "relaxed_in": "r²SCAN+U (U = 2.3 eV on Co)", "starting_structure": "a calculated one from the Alexandria database"}, "ground_state": {"method": "r²SCAN+U", "program": "dft", "energy_above_hull_meV_per_atom": 48, "magnetic_order": "ferrimagnetic", "kind_of_order_is_decided_in_this_method": false}, "notes_on_the_results": {"notes": ["The anisotropy is not settled, since the spins' response to spin–orbit coupling comes out unstable. An unstable response may be the method's fault, or the calculated collinear order may be no minimum.", "The remaining notes are on the crystal's structure and ground state.", "The crystal's relaxation began in space group R-3m with 18 atoms in the primitive cell, and didn't keep that symmetry.", "The magnetic order is undecided, since the lowest states are too close to rank with confidence."]}, "run_times": {"this_calculation": ["r²SCAN single point with force-theorem magnetic anisotropy, stopped by an error, 3 runs (18 atoms, 60 k-points, spin-polarised): 3.9 to 6.6 min each on 16 vCPUs (Intel Xeon), summing to 16 min."]}}